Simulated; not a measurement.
{"formula": "CuAu6", "space_group": "P4/mmm", "property": "orbital make-up of the electronic states", "method": {"name": "r²SCAN, with Löwdin's projections of the states", "program": "our DFT code", "known_error": "In our tests on 61 crystals, our DFT code and VASP agreed within 0.05 eV on a centre and 1 point on a share nine times in ten, but another choice of orbitals often changes a share by 10 to 60% of itself, and typically moves a centre by 0.1 eV, or by 0.3 for an early metal's d and 0.7 for a metal's p."}, "notes": ["Our DFT code projects the states on free atoms' orbitals, made orthogonal by Löwdin's method, and our own script averages over energy, so counts and shares are approximate.", "A shell's centre is the mean energy of the middle 80% of its filled states, over all its element's atoms, and its marks are the means around their 10% and 90% points. Its count includes its share of the bonds, so a formally empty shell has one too.", "Energies are from the Fermi level, and states are counted down to −12 eV. A shell may have gaps between its marks, so its centre is a mean and needn't be a level. Weight in a distant band can pull a mark far out, and the centre too.", "Densities of states are of both spins, and are converged to about 5%, except beside narrow peaks and in dips. Those at the Fermi level are averaged over about 0.1 eV, so beside a steep edge they take in its tail.", "These states are calculated without spin–orbit coupling, which would split Au 5d."], "caution": "Some of these results are doubtful; see the notes after them.", "values": {"filled_shells": {"Cu 3d": {"electrons_per_atom": 9.8, "centre_eV": -2.34, "lower_mark_eV": -4.1, "upper_mark_eV": -1.7}, "Au 5d": {"electrons_per_atom": 9.8, "centre_eV": -4.21, "lower_mark_eV": -6.2, "upper_mark_eV": -2.1}}, "states_at_the_fermi_level_per_eV_per_atom": 0.23, "mean_states_per_eV_per_atom_in_ranges_from_the_fermi_level": {"−1.5 to 0 eV": 0.32, "−0.3 to 0 eV": 0.25, "0 to 0.3 eV": 0.23, "0 to 1.5 eV": 0.27}, "shares_at_the_fermi_level_percent": {"Au 5d": 23, "Cu 3d": 5, "the rest": 72}, "states_at_the_fermi_level_per_eV_per_atom_of_its_element": {"Cu 3d": 0.079, "Au 5d": 0.061}}, "structure": {"cell": {"a": 3.97, "c": 8.023}, "sites": [["Cu", "1a", 0, 0, 0], ["Au", "1b", 0, 0, 0.5], ["Au", "1c", 0.5, 0.5, 0], ["Au", "4i", 0, 0.5, 0.2537]], "relaxed_in": "r²SCAN", "starting_structure": "a calculated one from the Alexandria database"}, "ground_state": {"method": "r²SCAN", "program": "our DFT code", "energy_above_hull_meV_per_atom": 64, "magnetic_order": "none"}, "notes_on_the_results": {"notes": ["Within 1.5 eV of the Fermi level the density of states, per eV and atom and averaged over about 0.1 eV, is highest (0.87) at the lower end of that range. Within 1.5 eV of the Fermi level it is lowest (0.22) at +0.10 eV.", "The rest of the states lies in shells that aren't named, such as most elements' outer s, or in no orbital, as between the atoms. At the Fermi level it is so large that the named shells are a poor description. Most metals' empty p shells aren't projected on, so their neighbours' counts and shares take in part of that weight.", "The remaining notes are on the crystal's structure and ground state.", "Another structure of this formula, one from Alexandria in space group R-3m, lies 20 meV per atom below the crystal."]}, "run_times": {"this_property": ["Our DFT code, r²SCAN single point with density of states (7 atoms, 405 k-points, 2,312-point k-mesh for the density of states): 60 s on 4 vCPUs (Intel Xeon)."]}}